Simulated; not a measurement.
{"formula": "K2InP2S7", "space_group": "C2/m", "property": "lattice thermal conductivity", "of": {"temperature_K": 300}, "method": {"name": "the phonons' Boltzmann equation by relaxation times, with three-phonon and isotope scattering, and wave-like tunnelling between branches, on forces from r²SCAN+rVV10", "program": "The DFT code and phono3py 4.13, with our own scripts for the force constants", "known_error": "In our tests near 300 K, some in PBEsol, crystals that were too anharmonic for this method or had imaginary modes came out at 0.3 to 4 times the measured value."}, "notes": ["An element's sites are numbered in the order in which the structure lists them.", "Wavevectors q are in the reciprocal axes of the conventional cell.", "The remaining notes are on the crystal's structure and ground state.", "The gap in r²SCAN+rVV10 is typically 20 to 30% too narrow, by our tests."], "caution": "Some of these results are doubtful; see the notes after them.", "values": {"conductivity_W_per_m_K": null}, "structure": {"cell": {"a": 14.069, "b": 10.632, "c": 8.605, "beta": 109.15}, "sites": [["K", "8j", 0.1713, 0.2157, 0.6592], ["In", "4g", 0, 0.3116, 0], ["P", "4i", 0.0625, 0, 0.9419], ["P", "4i", 0.3893, 0, 0.6801], ["S", "4i", 0.006, 0, 0.6989], ["S", "4i", 0.267, 0, 0.4805], ["S", "4i", 0.3575, 0, 0.9032], ["S", "8j", 0.029, 0.3378, 0.3077], ["S", "8j", 0.1467, 0.1563, 0.0374]], "relaxed_in": "r²SCAN+rVV10", "starting_structure": "a measured one from the Crystallography Open Database"}, "ground_state": {"method": "r²SCAN+rVV10", "program": "dft", "energy_above_hull_meV_per_atom": 0, "magnetic_order": "none"}, "notes_on_the_results": {"notes": ["The conductivity isn't settled, since the fitted force constants give imaginary phonons, among them one of 8i cm⁻¹ at q = (0, 0, 1/4) (in the Brillouin zone of C2/m), moving the atoms mostly along b, with 51% of its kinetic energy on S (21% on S4 and 12% on S5), 22% on In, 17% on K and 10% on P, which may be the fit's error or a real instability.", "With the imaginary modes simply left out, phono3py gives 0.55 W/(m K) at 300 K, as a mean over directions, with principal values from 0.48 to 0.64. That is by relaxation times and tunnelling, and without four-phonon scattering. It may be far off, and counts as no value. In our test in DFT, five real crystals with modes of up to 110i cm⁻¹ came out at 0.3 to 1.9 times their measured conductivities.", "Its harmonic spectrum, by frozen waves, leaves it unsettled whether any mode is imaginary. The lowest came out at 6i cm⁻¹ at q = (0, 0, 1/4)."]}, "run_times": {"this_property": ["Drawing of randomly displaced supercells: 3 s on 4 vCPUs (AMD EPYC).", "r²SCAN+rVV10 single point, 74 runs: from 7 s (72 atoms, 4 k-points) to 64 s (120 atoms, 12 k-points) on 16 vCPUs, summing to 23 min.", "r²SCAN DFPT permittivity and Born charges with their ground state (24 atoms, 30 k-points, further k-points of its own for the field's response): 32 s on 16 vCPUs (AMD EPYC).", "phono3py, harmonic phonons, after a fit of force constants to given forces (24 atoms, 210 q-points): 3.4 min on 16 vCPUs (AMD EPYC).", "phono3py, phonon Boltzmann transport by relaxation times with three-phonon scattering, after a fit of force constants to given forces (24 atoms, 210 q-points): 4.7 min on 16 vCPUs (AMD EPYC).", "Together these used 8.4 vCPU-hours."]}}